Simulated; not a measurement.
{"formula": "Au5GaSn", "space_group": "P4/mmm", "property": "Bader charges", "method": {"name": "r²SCAN, with Bader's analysis of the density", "program": "our DFT code", "known_error": "In our tests on over 100 crystals, our DFT code's and VASP's mean charges of an element differed by 0.01 e in the median, and by about 0.3 e at most, in perchlorates, where our DFT code's match a calculation with all the electrons."}, "notes": ["Sites are numbered by element in the order of the structure's list, and are given only where an element's atoms differ by 0.05 e or more.", "A Bader charge is not an oxidation state: in a salt it's usually smaller, and in an alloy it also counts how the atoms share the space.", "Our own script averages the atoms' charges, and gives any maximum of the density on a bond between two like atoms of a non-metal or metalloid to those atoms.", "Electrons between the atoms, as in an electride, count as an atom's unless the density has a maximum there.", "The values leave out spin–orbit coupling."], "values": {"mean_charges_e": {"Au": -0.31, "Ga": 0.81, "Sn": 0.76}, "charges_of_unlike_sites_e": {"Au1": -0.27, "Au2": -0.32}, "mean_basin_volumes_Å3": {"Au": 20.8, "Ga": 11.6, "Sn": 17.8}}, "structure": {"cell": {"a": 4.218, "c": 7.496}, "sites": [["Au", "1a", 0, 0, 0], ["Au", "4i", 0, 0.5, 0.291], ["Ga", "1d", 0.5, 0.5, 0.5], ["Sn", "1c", 0.5, 0.5, 0]], "relaxed_in": "r²SCAN", "starting_structure": "a calculated one from the Alexandria database"}, "ground_state": {"method": "r²SCAN", "program": "our DFT code", "energy_above_hull_meV_per_atom": 91, "magnetic_order": "none"}, "repeats": [{"of": "Bader's analysis", "report": ["The program critic2 divided VASP's r²SCAN density of our DFT code's structure among the atoms by Bader's method.", "Bader charges, in e, as each element's mean: Au −0.32, Ga +0.81 and Sn +0.76.", "Where an element's atoms differ, their charges by site are: Au1 −0.27 and Au2 −0.33."]}], "run_times": {"this_property": ["Our DFT code, r²SCAN single point with Bader charges (7 atoms, 648 k-points): 18 s on 4 vCPUs (Intel Xeon)."]}}